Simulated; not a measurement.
{"formula": "Rb6Cl5F", "space_group": "C2/m", "property": "Bader charges", "method": {"name": "r²SCAN+rVV10, with Bader's analysis of the density", "program": "our DFT code", "known_error": "In our tests on over 100 crystals, our DFT code's and VASP's mean charges of an element differed by 0.01 e in the median, and by about 0.3 e at most, in perchlorates, where our DFT code's match a calculation with all the electrons."}, "notes": ["A Bader charge is not an oxidation state: in a salt it's usually smaller, and in an alloy it also counts how the atoms share the space.", "Our own script averages the atoms' charges, and gives any maximum of the density on a bond between two like atoms of a non-metal or metalloid to those atoms.", "The remaining notes are on the crystal's structure and ground state.", "The gap of a halide in r²SCAN+rVV10 is typically 25 to 35% too narrow, by our tests."], "structure": {"cell": {"a": 7.84, "b": 13.568, "c": 7.819, "beta": 109.66}, "sites": [["Rb", "4i", 0.2733, 0, 0.7353], ["Rb", "8j", 0.2323, 0.3457, 0.7351], ["Cl", "2a", 0, 0, 0], ["Cl", "4g", 0, 0.3263, 0], ["Cl", "4h", 0, 0.1654, 0.5], ["F", "2d", 0, 0.5, 0.5]], "relaxed_in": "r²SCAN+rVV10", "starting_structure": "a calculated one from the Alexandria database"}, "values": {"mean_charges_e": {"Rb": 0.85, "Cl": -0.85, "F": -0.89}, "mean_basin_volumes_Å3": {"Rb": 28.5, "Cl": 38.9, "F": 21.7}}, "ground_state": {"method": "r²SCAN+rVV10", "program": "our DFT code", "energy_above_hull_meV_per_atom": 30, "magnetic_order": "none"}, "run_times": {"this_property": ["Our DFT code, r²SCAN+rVV10 single point with Bader charges (12 atoms, 5×5×5 k-mesh): 6 s on 16 vCPUs (AMD EPYC)."]}}